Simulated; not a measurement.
{"property": "capture of carriers at a defect's level", "host": "Hf₀.₅Zr₀.₅O₂ in hafnia's polar orthorhombic form, with Hf and Zr in alternate (001) planes", "formula": "HfZrO4", "space_group": "Pc", "defect": "W on a site of Hf next to Y on a site of Hf", "symbol": "W_Hf–Y_Hf", "level": "(0/-1)", "method": "Every value is calculated by DFT, and not measured, in our plane-wave PAW DFT code. Each is under its method's name: the screened hybrid HSE06; DD-r²SCAN, which is r²SCAN with a share of 1/ε∞ = 0.205 of unscreened exact exchange; the middle-range hybrid HISS; or plain r²SCAN, whose gap is too narrow. The cell has 144 sites, on r²SCAN's lattice, with one mean-value k-point and smooth cutoffs centred on 510 eV (HSE06 and HISS) and 540 eV (DD-r²SCAN and r²SCAN). Each charge's start came from a search of many sites, shapes and spins in r²SCAN and HSE06, on an earlier build. HSE06 relaxed those starts. To find two states that a downhill path joins, one charge's structure is then given the other charge and relaxed. Each method relaxed both states at those spins, and followed each along the line through the minima, with closed shells kept unpolarised. Lower electronic states were searched for at both minima's structures, and not at the other points. The points take a looser SCF tolerance than the default, which moved a test's energy by under 0.2 meV. Where the carrier leaves its orbital on the defect, the difference of the two curves is extended as a straight line. Levels have Kumagai and Oba's correction (Phys. Rev. B 89, 195205), and count from that method's own band edges. The ions beyond the cell are added, as a second vibration that a point charge displaces, to the relaxation energies, Huang–Rhys factors, light, barriers and cross-sections. Cross-sections follow Alkauskas, Yan and Van de Walle (Phys. Rev. B 90, 075202), on each method's anharmonic curves. All take HSE06's electron–phonon coupling with the bands within 26 meV of the edge, uncorrected for the cell's charge, and a point charge's Sommerfeld factor at HSE06's harmonic mean mass. That analysis is by our own code. There is no spin–orbit coupling, dispersion term, vibrational entropy or narrowing of the gap by vibrations.", "lab_check": {"result": "This kind missed most of the marks that were set before it was compared with measurements. Only its levels passed. The figures are HSE06's, mostly for Si, Ge and GaN, and no gate oxide or silicon nitride was checked.", "levels": "Passed in HSE06 and DD-r²SCAN, and missed in the other two. 55 of 57 were found, and missed by 0.13 eV on average (10% of the gap), and by up to 0.67. DD-r²SCAN's missed by 0.13, HISS's by 0.18 and r²SCAN's by 0.28. Differences within a host missed by 0.14 eV, which is 90% of their mean size, though those over 0.2 eV had the right sign in 93% of pairs. The only three in oxides (Ga₂O₃ and ZnO) were all about 0.4 eV too shallow (34 to 71% of their depth). HSE06's gaps of GaN and AlN are 8% too narrow, and the other hybrids' 5 to 16% too wide. Oxides' gaps may be further off.", "relaxation_energies": "Missed. 20 were too large by 0.17 eV on average (53% of the measured mean), as an offset and not a factor, and the other hybrids' were larger still. In GaN about 0.07 eV of that comes from how the measured ones are defined. Changes within a host were good to 28%, and those over 0.1 eV had the right sign in 96% of pairs. Ten phonon energies were 37% too low, largely as they leave out the ions beyond the cell.", "light": "Missed. All 16 energies were too low, by 0.45 eV on average (17%; DD-r²SCAN's missed by 12% and HISS's by 11%) and by up to 1.3 in ZnO, though changes over 0.2 eV within a host all had the right sign. Ten widths in GaN were within 11% on average, but their order was unreliable.", "cross_sections": "Missed badly. 30 of 44 got a value. The 16 that release under three times their relaxation energy were off by a median factor of 10, and by up to 10⁵. The other 14 were off by a median factor of about 6,000, and by up to 10¹⁰ or more, nearly all too low, as were all 7 at attractive centres.", "barriers": "Missed. The cross-sections' own had a value for only 11, which missed by 0.02 eV on average, or as much as their size. Of the 16 classical barriers on the curves, 8 were under 0.1 eV, and the rest were 0.12 to 2.3 eV. So a high barrier or a small cross-section here doesn't show that the real capture is slow."}, "known_error": "A random sample, of 69 levels of 25 defects, was repeated in HSE06 in a cell about twice as large, at one k-point. In gaps over 2 eV the levels moved by 0.3% of the gap on average, the relaxation energies by 1.5% of their mean and the barriers by 5% of theirs. In narrower gaps those were 1.3%, 7% and 27%, the last mostly in a few cases. Cross-sections typically moved under twofold, but at worst by over 10⁵ (in Ge). By the later, fuller set of those repeats, about one in nine distances between the minima, and one in seven Huang–Rhys factors, moved by 10% or more. Searching 26 crossings in all coordinates changed their barriers by about 20% of their mean, and lowered 5 by over 0.1 eV. In a small cell, VASP's HSE06 repeated 172 sums of the two relaxation energies to 0.3% of their mean in the wider gaps, and to 0.5% in the narrower. In one more it ended in another electronic state, and was 55% higher. A barrier that rests on an extended curve is rough. Searching 61 defects again, with three times the random moves, found a lower state at 7 of their 183 stable charges (4%).", "definitions": "Q is the mass-weighted distance along the straight line from the higher charge's minimum (x = 0) to the lower's (x = 1). A charge's relaxation energy is its energy at the other's structure above its own minimum. Its phonon energy is from the cell's curvature along Q about that minimum, and its Huang–Rhys factor counts the phonons in its relaxation. A barrier on the curves is the least classical energy at which the two states meet, with the carrier at its band's edge. Tunnelling or a crossing off the line can make a real activation energy far lower, and a repulsive centre's field adds to it. Marcus's is (released − λ)²/4λ, for the mean relaxation energy λ, where the two are within twofold. A capture is inverted if it releases more than the final charge's relaxation energy. Light's energies are vertical ones, between the level and that band's edge. They're given where they lie in the gap and both charges keep the carrier on the defect, and don't show that it glows. A width is at half height, for a Gaussian. It takes one vibration along the line for all those in the cell, and so is narrower than they would give wherever soft and stiff ones both take part. A cross-section is for direct capture by many phonons alone, into one final structure, and is the coefficient over √(3kT/m), with the density-of-states mass. It leaves out capture through excited or hydrogen-like states, other vibrations, Auger capture and light, so a real one can be far larger. The carrier is taken to be in its band, though many oxides trap holes by themselves. A host's atom between the sites, with an empty site beside it, has sometimes just swung aside by about 1 Å, with its bonds whole. A small v is a vacancy.", "notes_with_values_in_HSE06_unless_they_name_another_method": ["In this host HSE06 traps a hole with no defect, about 0.35 eV from its band's edge. So a defect binds one only by as much as its level is deeper than that.", "Some of these results are doubtful; see the notes after them."], "band_gap_eV": {"HSE06": 5.62, "DD-r²SCAN": 6.33, "HISS": 6.49, "r²SCAN": 4.47}, "level_above_valence_band_eV": {"HSE06": 3.62, "DD-r²SCAN": 3.86, "HISS": 4.06, "r²SCAN": 2.94}, "distance_between_the_minima_u½Å": {"HSE06": 1.42, "DD-r²SCAN": 1.41, "HISS": 1.4, "r²SCAN": 1.37}, "longest_move_of_an_atom_Å": {"HSE06": 0.09, "DD-r²SCAN": 0.09, "HISS": 0.09, "r²SCAN": 0.09}, "part_of_each_relaxation_energy_from_ions_beyond_the_cell_eV": 0.29, "states": [{"charge": 0, "net_spin_μB": 1, "structure_in_HSE06": "One Y lies on a 7-fold site of Hf, with 7 O at 2.15 to 2.42 Å. One W lies on a 7-fold site of Hf, with 7 O at 1.94 to 2.23 Å. Those two atoms are 3.53 Å apart.", "relaxation_energy_eV": {"HSE06": 0.91, "DD-r²SCAN": 0.94, "HISS": 0.99, "r²SCAN": 0.83}, "phonon_energy_meV": {"HSE06": 52, "DD-r²SCAN": 54, "HISS": 56, "r²SCAN": 50}, "Huang_Rhys_factor": {"HSE06": 15.0, "DD-r²SCAN": 16.0, "HISS": 16.0, "r²SCAN": 14.0}}, {"charge": -1, "net_spin_μB": 2, "structure_in_HSE06": "One Y lies on a 7-fold site of Hf, with 7 O at 2.16 to 2.35 Å. One W lies on a 7-fold site of Hf, with 7 O at 2.03 to 2.29 Å. Those two atoms are 3.50 Å apart.", "relaxation_energy_eV": {"HSE06": 0.91, "DD-r²SCAN": 0.94, "HISS": 1.0, "r²SCAN": 0.81}, "phonon_energy_meV": {"HSE06": 50, "DD-r²SCAN": 52, "HISS": 54, "r²SCAN": 48}, "Huang_Rhys_factor": {"HSE06": 16.0, "DD-r²SCAN": 16.0, "HISS": 17.0, "r²SCAN": 14.0}}], "electron_capture": {"reaction": "W_Hf–Y_Hf(0) + e⁻ → W_Hf–Y_Hf(-1)", "centre": "neutral", "energy_released_eV": {"HSE06": 1.99, "DD-r²SCAN": 2.47, "HISS": 2.44, "r²SCAN": 1.52}, "Marcus's_barrier_eV": {"HSE06": 0.33, "DD-r²SCAN": 0.62, "HISS": 0.52, "r²SCAN": 0.15}, "emitted_light_eV": {"HSE06": 1.09, "DD-r²SCAN": 1.52, "HISS": 1.44, "r²SCAN": 0.71}, "its_width_at_0_K_eV": {"HSE06": 0.55, "DD-r²SCAN": 0.57, "HISS": 0.59, "r²SCAN": 0.51}, "absorbed_light_that_frees_the_carrier_eV": {"HSE06": 2.9, "DD-r²SCAN": 3.41, "HISS": 3.43, "r²SCAN": 2.35}, "direct_multiphonon_cross_section_at_300_K_cm²": {"HSE06": 3.2e-20, "DD-r²SCAN": 1.8e-22, "HISS": 1.2e-21, "r²SCAN": 8.7e-19}, "its_range_among_the_hybrids_in_decades": 2.2, "in_HSE06": {"coupling_eV_per_u½Å": 0.0021, "coupling_taken_at": "W_Hf–Y_Hf(-1)", "Sommerfeld_factor_at_300_K": 1.0, "coefficient_at_300_K_cm³_per_s": 2.8e-13, "cross_section_cm²": {"150 K": 2.1e-20, "450 K": 7e-20}, "its_activation_energy_near_300_K_eV": 0.04}}, "hole_capture": {"reaction": "W_Hf–Y_Hf(-1) + h⁺ → W_Hf–Y_Hf(0)", "centre": "attractive", "energy_released_eV": {"HSE06": 3.62, "DD-r²SCAN": 3.86, "HISS": 4.06, "r²SCAN": 2.94}, "barrier_rests_on_an_extended_curve_in": "DD-r²SCAN, HISS and r²SCAN", "barrier_on_the_curves_eV": {"HISS": "over 2.5"}, "Marcus's_barrier_eV": {"HSE06": 2.03, "DD-r²SCAN": 2.27, "HISS": 2.36, "r²SCAN": 1.37}, "emitted_light_eV": {"HSE06": 2.72, "DD-r²SCAN": 2.92, "HISS": 3.06, "r²SCAN": 2.11}, "its_width_at_0_K_eV": {"HSE06": 0.55, "DD-r²SCAN": 0.56, "HISS": 0.58, "r²SCAN": 0.52}, "absorbed_light_that_frees_the_carrier_eV": {"HSE06": 4.53, "DD-r²SCAN": 4.81, "HISS": 5.06, "r²SCAN": 3.75}, "doubts_on_the_cross_section": "In HSE06 the capture releases over three times its relaxation energy, where one vibration gives far too little, and other routes usually take over. An attractive centre often captures much faster through its hydrogen-like states.", "direct_multiphonon_cross_section_at_300_K_cm²": {"HSE06": "under 1e-24", "DD-r²SCAN": "under 1e-24", "HISS": "under 1e-24", "r²SCAN": "under 1e-24"}, "in_HSE06": {"coupling_eV_per_u½Å": 0.0053, "coupling_taken_at": "W_Hf–Y_Hf(0)", "Sommerfeld_factor_at_300_K": 9.0}}, "agreement_between_methods": {"the_level_lies": {"in the gap's upper half": "HSE06, DD-r²SCAN, HISS and r²SCAN"}, "the_lower_barrier_on_the_curves_is": {"the electron's": "HSE06, DD-r²SCAN, HISS and r²SCAN"}, "the_electron's_capture_is": {"inverted": "HSE06, DD-r²SCAN, HISS and r²SCAN"}, "the_hole's_capture_is": {"inverted": "HSE06, DD-r²SCAN, HISS and r²SCAN"}, "range_of_λ_among_the_hybrids_as_percent_of_its_mean": 9}, "atoms_in_HSE06": {"orbital_that_takes_the_carrier": "By Löwdin's projections at x = 0.5 and one k-point, which can make like atoms differ, it has 70% on W1 (mostly d), and 1% on the half of the atoms that is furthest from the defect.", "bonds_and_near_distances_that_change_most_Å_from_0_to_-1": ["O1–W1 1.936 → 2.037", "Hf1–O1 2.221 → 2.130", "O3–W1 1.977 → 2.061", "O4–W1 2.046 → 2.128", "Zr1–O1 2.227 → 2.148", "O3–Y1 2.424 → 2.352"], "columns": "atom | place at x = 0, in Å from the defect's middle | move to x = 1, in Å | moments at x = 0 and 1, in μB | Bader charges likewise", "nearest_atoms": ["Y1 | 1.29 1.21 0.00 | -0.01 -0.01 -0.01 | 0.00 0.01 | 2.27 2.27", "W1 | -1.29 -1.21 0.00 | 0.00 0.02 0.03 | 0.76 1.53 | 2.90 2.51", "O1 | -2.19 -2.75 -0.74 | -0.03 -0.08 0.01 | 0.05 0.06 | -1.30 -1.34", "O2 | -0.85 -2.18 1.65 | 0.06 -0.05 0.04 | 0.01 0.03 | -1.29 -1.32", "O3 | -0.40 0.02 -1.27 | 0.06 0.06 -0.02 | 0.02 0.05 | -1.31 -1.35", "O4 | 0.37 -2.18 -0.70 | 0.02 -0.04 -0.07 | 0.02 0.04 | -1.32 -1.34", "O5 | -2.67 -0.27 1.23 | -0.05 0.03 0.01 | 0.03 0.05 | -1.34 -1.35", "O6 | -0.16 0.09 1.27 | 0.00 0.01 0.02 | 0.02 0.04 | -1.35 -1.35", "O7 | 0.35 2.94 -0.86 | 0.02 0.02 0.02 | 0.00 0.00 | -1.38 -1.38", "O8 | -2.88 -0.23 -1.24 | -0.02 0.03 -0.04 | 0.01 0.02 | -1.34 -1.35", "O9 | 1.89 2.20 1.93 | -0.01 -0.01 0.01 | 0.00 0.00 | -1.37 -1.37", "O10 | 3.12 2.24 -0.82 | 0.00 -0.01 0.00 | 0.00 0.00 | -1.38 -1.38", "O11 | 2.42 -0.25 -1.33 | 0.02 -0.01 0.00 | 0.00 0.00 | -1.40 -1.40", "O12 | 2.60 -0.23 1.30 | 0.00 -0.01 0.00 | 0.00 0.00 | -1.39 -1.39", "Zr1 | -1.62 -3.88 -2.57 | -0.01 0.03 0.04 | 0.01 0.02 | 2.74 2.74", "Hf1 | -3.96 -3.87 0.00 | 0.02 0.01 -0.01 | 0.01 0.01 | 2.78 2.77"]}, "curves_in_HSE06": {"columns": "x | Q in u½Å | the cell's energy in eV above its own minimum, of W_Hf–Y_Hf(0) | of W_Hf–Y_Hf(-1). Brackets mark a point that the curve leaves out, as one charge's electrons are changing their state there or before it, and a dash one that wasn't obtained.", "points": ["-1.91 | -2.71 | 2.607 | –", "-1.42 | -2.02 | 1.409 | (3.352)", "-0.95 | -1.34 | 0.609 | 2.335", "-0.47 | -0.66 | 0.146 | 1.338", "0.00 | 0.00 | 0.000 | 0.619", "0.25 | 0.35 | 0.040 | 0.347", "0.50 | 0.71 | 0.159 | 0.154", "0.75 | 1.06 | 0.354 | 0.038", "1.00 | 1.42 | 0.623 | 0.000", "1.48 | 2.10 | 1.333 | 0.138", "2.00 | 2.83 | 2.390 | 0.596", "2.53 | 3.59 | 3.772 | 1.397", "3.10 | 4.40 | (5.524) | 2.597"]}, "host_crystal": {"primitive_cell_Å": ["0.0000 5.0511 0.0000", "-0.0077 0.0000 5.0781", "5.2654 0.0000 -0.0080"], "supercell_matrix": [[-2, 1, -1], [1, -2, -1], [-1, -2, 1]], "nearest_image_Å": 12.5, "means_over_directions_in_r²SCAN": {"optical_permittivity": 4.88, "static_permittivity": 23.6, "mean_longitudinal_optical_phonon_meV": 83}, "masses_of_one_band_and_valley_in_HSE06": {"electron": {"density_of_states": 1.8, "harmonic_mean": 1.8}, "hole": {"density_of_states": 2.5, "harmonic_mean": 1.7}}}, "notes_on_the_results": {"notes_with_values_in_HSE06_unless_they_name_another_method": ["This W_Hf–Y_Hf(0) lies 0.07 eV above the lowest that was found at that charge, and so is metastable. The level between the two charges' lowest states is at 3.69 eV from the valence band's edge."]}, "run_times": ["HSE06 relaxation and search for lower electronic states in our DFT code, 3 runs (144 atoms): 41 to 53 s each on one H100.", "HSE06 in our DFT code: both charges' relaxations, the points of both curves, and the searches for lower electronic states (144 atoms): 330 s on one H100.", "HSE06 relaxation of the perfect supercell, and band edges in the primitive cell, in our DFT code (144 atoms): 24 s on one H200.", "HSE06 electron–phonon couplings with the band edges in our DFT code (144 atoms): 202 s on one H100.", "DD-r²SCAN in our DFT code: both charges' relaxations, the points of both curves, and the searches for lower electronic states (144 atoms): 412 s on one H100.", "DD-r²SCAN relaxation of the perfect supercell, and band edges in the primitive cell, in our DFT code (144 atoms): 24 s on one H200.", "HISS in our DFT code: both charges' relaxations, the points of both curves, and the searches for lower electronic states (144 atoms): 382 s on one H100.", "HISS relaxation of the perfect supercell, and band edges in the primitive cell, in our DFT code (144 atoms): 34 s on one H200.", "r²SCAN in our DFT code: both charges' relaxations, the points of both curves, and the searches for lower electronic states (144 atoms): 1,439 s on 32 vCPUs (AMD EPYC 9755).", "r²SCAN relaxation of the perfect supercell, and band edges in the primitive cell, in our DFT code (144 atoms): 17 s on 32 vCPUs (AMD EPYC)."]}